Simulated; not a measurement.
{"formula": "Ti2Pd3", "space_group": "Cmcm", "property": "surface energy and work function", "of": {"face": "(1 1 0)", "termination": "Pd, with Ti at 0.16 Å and Pd at 0.93 Å beneath it as cut"}, "method": {"name": "r²SCAN on a slab", "program": "dft", "known_error": "In our r²SCAN tests, work functions were 0.2 eV too low on average and up to 0.7 (37 faces of 16 crystals), and five elements' mean surface energies within 21% of measurement; compounds' are untested."}, "notes": ["The surface stress is rough: in our test on one face of a metal, it went from 0.8 to 1.9 N/m with the mesh and the thickness.", "The cut breaks 28.9 Ti–Pd (2.70 to 2.91 Å), 11.6 Pd–Pd (2.81 to 2.83 Å) and 11.6 Ti–Ti (3.16 Å) bonds per nm², for the two new faces together.", "The slab is bare and stoichiometric. A learned potential (PET-OMat) chose its cut and starting positions, from which r²SCAN relaxed it. A reconstruction may have been missed, and no other thickness was tried."], "structure": {"cell": {"a": 14.292, "b": 4.689, "c": 4.599}, "sites": [["Ti", "8g", 0.108, 0.2304, 0.25], ["Pd", "4c", 0, 0.704, 0.25], ["Pd", "8g", 0.1946, 0.7192, 0.25]], "relaxed_in": "r²SCAN", "starting_structure": "a measured one from the Crystallography Open Database", "slab": {"atoms": 30, "thickness_A": 13.4, "surface_cell": {"a": 4.6, "b": 7.52, "gamma": 90.0}}}, "values": {"surface_energy_J_per_m2": 1.84, "work_function_eV": 3.95, "tensile_surface_stress_averaged_over_directions_N_per_m": 1.4, "outer_atoms_move_out_from_slab_middle_A": {"Pd": -0.11}}, "ground_state": {"method": "r²SCAN", "program": "dft", "energy_above_hull_meV_per_atom": 0, "magnetic_order": "none"}, "notes_on_the_results": {"notes": ["Another cut of this face gives 1.91 J/m²."]}, "run_times": {"this_property": ["The learned potential PET-OMat, screening and relaxations of candidate slabs, 3 runs (at most 112 atoms): from 29 s (1 face) to 2.4 min (14 faces) on 16 vCPUs (Intel Xeon), summing to 3.4 min.", "r²SCAN relaxation in a fixed cell, 4 runs (cell with vacuum): from 57 s (20 atoms, 64 k-points, 4 steps) to 2.9 min (30 atoms, 40 k-points, 5 steps) on 16 vCPUs, summing to 8.4 min.", "r²SCAN single point, 7 runs: from 18 s (10 atoms, 2,160 k-points) to 2.0 min (30 atoms, 96 k-points, cell with vacuum) on 16 vCPUs, summing to 6.4 min.", "Together these used 4.9 vCPU-hours.", "These runs were for 4 cuts of its faces together."]}}